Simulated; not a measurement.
{"formula": "Cs2Co3ScF12", "space_group": "P-1", "property": "magnetic ordering temperature, exchange couplings and magnons", "method": {"name": "r²SCAN+U (U = 2.3 eV on Co) fit to collinear orders' energies, with a classical Monte Carlo", "program": "The DFT code and UppASD 6.0.2", "known_error": "On oxides and fluorides with a U it was mostly too low, and came within a quarter of the measured ordering temperature for 7 of 9 in our first test but only 1 of 11 in a second, where it gave 0.1 to 2 times the measured one, and it was far too high for a ferromagnetic iodide."}, "notes": ["These values belong to the calculated collinear order, which may well not be the real one, and another order would have others.", "The couplings are from the energies of collinear orders, with the relaxed crystal held. 25 runs were made, in cells of up to 36 atoms. The k-meshes have 32 to 64 points.", "The model leaves out anisotropy, which can hold a collinear order against a small gain.", "The Curie–Weiss temperature is much rougher than an ordering temperature, and can have the wrong sign where couplings compete.", "A coupling's neighbours are the number of such pairs that an atom of its first site has, on average.", "With a U the couplings and magnons may still be too strong. Classical spins order too low, which can hide that in the temperature.", "An element's sites are numbered as they come in the structure.", "The remaining notes are on the crystal's structure and ground state.", "In our tests on five chlorides and bromides, the gap in r²SCAN with a U was up to 1.5 eV too narrow. We have tested no fluoride, whose gap may be several eV too narrow.", "r²SCAN+U can choose the wrong magnetic order, or give one to a crystal that really has none.", "With a U, an order of the d orbitals can distort a crystal far more than it really does."], "caution": "Some of these results are doubtful; see the notes after them.", "values": {"curie_temperature_K": null, "mean_field_temperature_K": null, "curie_weiss_temperature_K": -160, "model_keeps_the_order": false, "magnon_bandwidth_meV": null, "mean_spins_with_what_they_induce_μB": {"Co2": 3.0, "Co3": 4.0, "Co1": 3.0}, "chief_couplings": [{"pair": "Co3–Co1", "distance_Å": 3.67, "neighbours": 2, "spins": "opposed", "J_meV": -15.9}, {"pair": "Co3–Co1", "distance_Å": 6.4, "neighbours": 2, "spins": "opposed", "J_meV": -0.33}, {"pair": "Co3–Co1", "distance_Å": 6.52, "neighbours": 2, "spins": "opposed", "J_meV": -0.05}, {"pair": "Co2–Co1", "distance_Å": 3.68, "neighbours": 2, "spins": "opposed", "J_meV": -4.5}, {"pair": "Co2–Co3", "distance_Å": 3.7, "neighbours": 2, "spins": "parallel", "J_meV": -9.6}, {"pair": "Co2–Co3", "distance_Å": 6.35, "neighbours": 2, "spins": "parallel", "J_meV": -0.29}, {"pair": "Co2–Co3", "distance_Å": 6.54, "neighbours": 2, "spins": "parallel", "J_meV": -0.05}, {"pair": "Co1–Co1", "distance_Å": 7.34, "neighbours": 2, "spins": "parallel", "J_meV": 0.5}, {"pair": "Co2–Co2", "distance_Å": 7.4, "neighbours": 2, "spins": "parallel", "J_meV": 0.31}]}, "structure": {"cell": {"a": 7.336, "b": 7.36, "c": 7.458, "alpha": 60.96, "beta": 61.01, "gamma": 60.45}, "sites": [["Cs", "2i", 0.3805, 0.3838, 0.3516], ["Co", "1a", 0, 0, 0], ["Co", "1c", 0, 0.5, 0], ["Co", "1d", 0.5, 0, 0], ["Sc", "1b", 0, 0, 0.5], ["F", "2i", 0.0733, 0.6794, 0.6762], ["F", "2i", 0.0836, 0.0669, 0.6748], ["F", "2i", 0.0871, 0.6808, 0.0567], ["F", "2i", 0.3217, 0.9296, 0.3089], ["F", "2i", 0.327, 0.3081, 0.9404], ["F", "2i", 0.3267, 0.9389, 0.9323]], "relaxed_in": "r²SCAN+U (U = 2.3 eV on Co)", "starting_structure": "a calculated one from the Alexandria database"}, "ground_state": {"method": "r²SCAN+U", "program": "dft", "energy_above_hull_meV_per_atom": 0, "magnetic_order": "ferrimagnetic", "kind_of_order_is_decided_in_this_method": false}, "notes_on_the_results": {"notes": ["They are fitted to E = −Σ J e·e over pairs of unit vectors, so a positive J favours parallel spins. There are 16 couplings, out to 7.4 Å, which take in those of longer bonds. Of the couplings, 7 are too small to tell from none, and taken as none. The fit has no separate term for 2 bonds within that reach, the shortest at 7.40 Å, so their couplings are either missing or taken in by others. The fit misses the energies by 0.05 meV per spin, where those energies span 35 meV per spin. One of the orders lies 7.3 meV per spin below the calculated order.", "All of one atom's couplings add up to: Co2 −10.3, Co3 +12.7, Co1 +42.5 meV. In such a sum each counts as positive where it favours this order. In the model, parallel spins lie 28 meV per spin above this order, with the structure held.", "Cooled in UppASD, the model ends in another collinear order, 7.3 meV per spin below this order. That gain is 49.3% of the cooled state's energy. In that state the Co2–Co1 pairs at 3.68 Å that are opposed in this order have a mean cosine of +1.00, and the Co2–Co3 pairs at 3.70 Å that are parallel in this order have a mean cosine of −1.00.", "In a classical Monte Carlo (UppASD) the cooled state orders at 41 K, against 136 K in mean field. Since that state isn't the collinear order that was calculated, neither of its temperatures is given as a value. In one direction its order has next to no stiffness, since its layers or chains are hardly coupled or since couplings cancel, and a lone layer or chain of such spins never quite orders. So the Monte Carlo's figure is only an estimate: the temperature at which the order spreads across the finite sample that was simulated, or across one of its layers. Whether and where the real crystal orders would depend on its anisotropy and on quantum fluctuations, which are left out. In a ferrimagnet the Curie–Weiss temperature describes only the susceptibility far above the transition, and says little about the transition itself.", "With the same couplings, quantum spins that all had one S would have mean-field and Curie–Weiss temperatures (S + 1)/S times as large as these classical ones. But the model's moments differ in size, and if the real spins do too, no such factor holds.", "The remaining notes are on the crystal's structure and ground state.", "The crystal's relaxation began in space group R-3m with 18 atoms in the primitive cell, and didn't keep that symmetry.", "The magnetic order is undecided, since the runs disagree on how the lowest states rank.", "Against the structure on which the magnetic orders were first compared, the lowest one's relaxation shifts atoms by up to 0.12 Å."]}, "run_times": {"this_property": ["r²SCAN+U single point, 25 runs (spin-polarised): from 10 s (18 atoms, 4×4×4 k-mesh) to 4.5 min (36 atoms, 32 k-points) on 16 vCPUs, summing to 39 min.", "UppASD, classical Heisenberg Monte Carlo temperature scan with the model's ground state (3 spins and 16 couplings per cell, supercells of some thousands of spins): 42 s on 16 vCPUs (AMD EPYC).", "Together these used 11 vCPU-hours."]}}